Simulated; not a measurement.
{"subject": "Diffusion of one Ti adatom on Ru(0001)", "series": ["Adatoms on Ru(0001), in which the adatom changes", "Ti adatoms on metals' close-packed faces, in which the substrate's metal changes"], "substrate": "The cell has Ru₆₄ and one adatom, in 10.79 × 10.79 Å at 60°, and is 21.9 Å high. It was cut from the hcp crystal (a = 2.697 Å in r²SCAN+rVV10, and r²SCAN+rVV10's c/a of 1.577), with close-packed rows along x, and its lowest 32 atoms are held. The clean slab was relaxed in each semilocal method, also from one random shake, which found nothing lower by over 0.02 eV. No other reconstruction was tried, whatever the real face does.", "method": {"r²SCAN+rVV10": "Plane-wave PAW in the DFT code, with a cutoff of 450 eV (the middle of a smooth one), 3 × 3 k-points centred on Γ, Gaussian smearing of 0.15 eV extrapolated to zero, and a dipole correction. Sites and saddles were run without spin, unless a test of each found a lower magnetic state. Each site and saddle is converged to 0.03 eV/Å on DFT's own forces, and each saddle's DFT curvature along its path is negative or nearly zero, unless a doubt says otherwise. Forces had an SCF tolerance of 1e-6 eV an atom, which is looser than the default. Each energy had the default, and the program's search for lower electronic states.", "PBEsol": "Converged in the same way at its own lattice constant (-0.2%), with a cutoff of 420 eV. Its points began at r²SCAN+rVV10's, and it had no search of its own for other sites or paths.", "RPBE": "Converged in the same way at its own lattice constant (+1.4%), with a cutoff of 420 eV. Its points began at r²SCAN+rVV10's, and it had no search of its own for other sites or paths.", "search": "The learned potential PET-MAD-S v1.6.0 and then PET-OMAD-S v1.0.0, corrected to this case's 12 r²SCAN+rVV10 points, proposed the structures. From 6 unlike places it found 2 sites and traced 2 paths between sites, and 1 exchange with one surface atom, of which DFT followed the lowest if it came within about 0.6 eV of the hops. Every energy here is DFT's, but which sites a saddle joins, and the stability of each point in other directions, rest on that corrected potential. An exchange that DFT didn't follow can still end far below the adatom's lowest site.", "left_out": "The energies have no zero-point or thermal part, and no spin–orbit coupling. The cell is neutral, and the surface has no defects but those named."}, "known_errors": ["Against 87 measured barriers on flat faces, mostly of metals, r²SCAN+rVV10's median error is 26% (0.08 eV), more often too high than too low, which misses our mark of 20%. Between cases that share an adatom or a substrate and differ by over 0.1 eV, it has the right order in 169 of 186 pairs, with a mean error of 47% of the mean difference. The measurements have errors too, and those of different laboratories sometimes differ severalfold. On the 67 that all three have, the median errors are 25% in r²SCAN+rVV10, 26% in PBEsol and 19% in RPBE.", "Against 26 measured adsorption energies of metal atoms, nearly all on metals, r²SCAN+rVV10's median error is 26% (0.53 eV; always guessing the measured median gives 15%), and it binds too strongly in 21. That misses our mark of 10%.", "A harder search from other starts, begun on another potential, was made for 24 random cases of this sort. It changed none of 31 barriers by over 0.03 eV, and 2 more had a value in only one of the searches. Rearranged structures are only met by chance, and it met one over 0.1 eV below the usual search's lowest in 1 of those cases. In one its lowest site was 1.6 eV (20%) higher.", "In 15 random cases on flat metals, two more layers with a finer k-mesh and more vacuum changed barriers by a mean of 0.01 eV (2% of their mean size) and at most 0.03 eV, and adsorption energies by a mean of 0.04 eV (1% or less of their mean size) and at most 0.14 eV. In 1 case the larger cell gave no barrier. In one more the two cells' lowest sites were unlike structures, 2.8 eV apart.", "In 11 random cases on flat metals, a wider cell changed barriers by a mean of 0.01 eV (3% of their mean size) and at most 0.07 eV, and adsorption energies by a mean of 0.04 eV (1% of their mean size) and at most 0.11 eV. In one more the two cells' lowest sites were unlike structures, 1.1 eV apart."], "meanings": "An adsorption energy is from the clean slab and the free atom, and is negative where the atom binds. A barrier for hopping is the highest saddle on the lowest route that was found from the adatom's lowest site to a copy of it, less that site's energy. A structure counts as rearranged, and not as a site, if an atom of the slab has left its place, or if the adatom lies over 2 Å below where it would touch the slab from above (by covalent radii).", "doubts": ["Some of these results are doubtful; see the notes after them."], "energies_eV": {"barrier for hopping, in the easiest direction": {"r²SCAN+rVV10": 0.396, "PBEsol": 0.385, "RPBE": 0.358}, "adsorption energy": {"r²SCAN+rVV10": -5.879, "PBEsol": -6.739, "RPBE": -5.608}}, "agreement_between_methods": ["The barrier for hopping spans 0.038 eV among these 3 methods, or 10% of their mean size.", "The adsorption energy spans 1.131 eV among these 3 methods, or 19% of their mean size.", "They agree on the sign of each energy that more than one of them gives."], "rates_per_second": {"about": "At 25, 100, 250 and 400 °C, for crossing one copy of that saddle from the site that its barrier counts from, by transition-state theory with no tunnelling or recrossing. Every method takes r²SCAN+rVV10's prefactors, which treat the adatom alone, on a held slab, as a quantum harmonic oscillator. The prefactors haven't been checked against measurements, and an error of 0.1 eV in a barrier changes a rate 49-fold at 25 °C and 5.6-fold at 400 °C.", "hopping, in the easiest direction": {"prefactor": "3.6e12, 3.6e12, 3.6e12, 3.6e12 (from vibrations of 3.5, 3.5 and 9.0 THz at the site, and 3.5 and 8.7 THz across the saddle)", "r²SCAN+rVV10": "7.3e5, 1.6e7, 5.5e8, 3.9e9", "PBEsol": "1.1e6, 2.3e7, 7.0e8, 4.7e9", "RPBE": "3.2e6, 5.3e7, 1.3e9, 7.5e9", "fastest_over_slowest": "4.4, 3.3, 2.3, 1.9"}}, "routes_in_r²SCAN+rVV10": {"barrier for hopping, in the easiest direction": "Routes of this height span the whole plane. On the corrected potential one of them has 2 moves, of 1.6 and 1.6 Å, and advances by (-2.7, 0.0) Å."}, "sites_and_saddles_in_r²SCAN+rVV10": {"lowest site": {"place": "an hcp hollow (above an atom of the second layer)", "nearest_neighbours_A": "3 Ru at 2.37", "height_over_the_clean_slab's_outermost_atom_A": 1.76, "most_displaced_atom_of_the_slab": "Ru, by 0.10 Å", "adatom's_Bader_charge_e": 1.12, "adatom's_Hirshfeld_moment_muB": 0.0, "change_in_the_work_function_eV": -0.82, "atoms_around_the_adatom_A": "Ti 0.00 0.00 0.00; Ru 0.00 1.64 -1.71; Ru 1.42 -0.82 -1.71; Ru -1.42 -0.82 -1.71; Ru 2.70 1.56 -1.74; Ru -2.70 1.56 -1.74; Ru 0.00 -3.12 -1.74; Ru 0.00 0.00 -3.83"}, "saddle of the hop": {"energy_over_the_lowest_site_eV": 0.396, "place": "0.4 Å from an fcc hollow (above no atom of the second layer)", "nearest_neighbours_A": "2 Ru at 2.29, 1 Ru at 2.60", "height_over_the_clean_slab's_outermost_atom_A": 1.79, "most_displaced_atom_of_the_slab": "Ru, by 0.10 Å", "adatom's_Bader_charge_e": 1.12, "adatom's_Hirshfeld_moment_muB": 0.0, "change_in_the_work_function_eV": -0.83, "adatom's_rough_share_of_the_motion_along_the_path": 0.97, "atoms_around_the_adatom_A": "Ti 0.00 0.00 0.00; Ru 1.08 1.04 -1.73; Ru -0.36 -1.45 -1.73; Ru -1.69 0.98 -1.71; Ru 2.39 -1.38 -1.75; Ru -0.32 3.30 -1.77; Ru -3.02 -1.37 -1.77; Ru 1.02 -0.59 -3.85"}, "other site 1": {"energy_over_the_lowest_site_eV": 0.386, "place": "an fcc hollow (above no atom of the second layer)", "nearest_neighbours_A": "3 Ru at 2.37", "height_over_the_clean_slab's_outermost_atom_A": 1.79, "most_displaced_atom_of_the_slab": "Ru, by 0.09 Å", "adatom's_Bader_charge_e": 1.13, "adatom's_Hirshfeld_moment_muB": 0.0, "change_in_the_work_function_eV": -0.83, "atoms_around_the_adatom_A": "Ti 0.00 0.00 0.00; Ru -1.40 0.81 -1.73; Ru 1.40 0.81 -1.73; Ru 0.00 -1.62 -1.73; Ru 0.00 3.11 -1.77; Ru -2.70 -1.56 -1.77; Ru 2.70 -1.56 -1.77; Ru 0.00 1.55 -3.86; Ru -1.35 -0.78 -3.86; Ru 1.35 -0.78 -3.86"}}, "clean_surface": {"work_function_eV": {"r²SCAN+rVV10": 5.15, "PBEsol": 5.18, "RPBE": 4.85}, "top_layer's_d_band_centre_from_the_Fermi_level_eV": {"r²SCAN+rVV10": {"Ru": -1.57}}}, "free_atom": {"moment_muB": {"r²SCAN+rVV10": 4.0, "PBEsol": 4.0, "RPBE": 3.7}, "note": "Each is that method's lowest state, while the real atom has 2 unpaired electrons (by ASE's table)."}, "notes_on_the_results": {"doubts": ["For the saddle of the hop and other site 1, the program warned in r²SCAN+rVV10 that it couldn't rule out a lower magnetic state."]}, "run_times": ["r²SCAN+rVV10 relaxation of a bulk metal in the DFT code (2 atoms): 12 s on 8 vCPUs (AMD EPYC).", "r²SCAN+rVV10 relaxation of a clean slab (64 atoms): 898 s on 16 vCPUs (AMD EPYC).", "search for sites and paths on the learned potential PET-MAD-S v1.6.0 (65 atoms): 206 s on 8 vCPUs (AMD EPYC).", "r²SCAN+rVV10 single points that steer the search in the DFT code, 3 runs (65 atoms): 253 to 326 s each on 16 vCPUs (Intel Xeon, Intel Xeon 6975P-C).", "search for sites and paths on the learned potential PET-OMAD-S v1.0.0, corrected to the DFT points so far, 3 runs (65 atoms): 74 to 141 s each on 8 vCPUs (AMD EPYC).", "r²SCAN+rVV10 points that settle a minimum, and its search for lower states, in the DFT code, 2 runs (65 atoms): 719 to 1,851 s each on 16 vCPUs (AMD EPYC, Intel Xeon).", "r²SCAN+rVV10 points that settle a saddle, and its search for lower states, in the DFT code (65 atoms): 1,245 s on 16 vCPUs (AMD EPYC).", "r²SCAN+rVV10 single point of a clean slab, with the search for lower states, in the DFT code (64 atoms): 752 s on 16 vCPUs (AMD EPYC).", "r²SCAN+rVV10 states of a free atom in the DFT code (1 atoms): 146 s on 8 vCPUs (AMD EPYC).", "r²SCAN+rVV10 single points for the adatom's vibrations in the DFT code, 2 runs (65 atoms): 255 to 561 s each on 16 vCPUs (Intel Xeon).", "PBEsol relaxation of a bulk metal in the DFT code (2 atoms): 8 s on 8 vCPUs (AMD EPYC).", "PBEsol relaxation of a clean slab, 2 runs (64 atoms): 13 to 207 s each on 16 vCPUs (AMD EPYC).", "PBEsol single point of a clean slab, with the search for lower states, in the DFT code (64 atoms): 151 s on 16 vCPUs (AMD EPYC).", "PBEsol states of a free atom in the DFT code (1 atoms): 24 s on 8 vCPUs (AMD EPYC).", "PBEsol points that settle a minimum, and its search for lower states, in the DFT code (65 atoms): 304 s on 16 vCPUs (Intel Xeon 6975P-C).", "PBEsol points that settle a saddle, and its search for lower states, in the DFT code (65 atoms): 502 s on 16 vCPUs (Intel Xeon 6975P-C).", "RPBE relaxation of a bulk metal in the DFT code (2 atoms): 8 s on 8 vCPUs (AMD EPYC).", "RPBE relaxation of a clean slab, 2 runs (64 atoms): 14 to 187 s each on 16 vCPUs (AMD EPYC).", "RPBE single point of a clean slab, with the search for lower states, in the DFT code (64 atoms): 196 s on 16 vCPUs (AMD EPYC).", "RPBE states of a free atom in the DFT code (1 atoms): 65 s on 8 vCPUs (AMD EPYC).", "RPBE points that settle a minimum, and its search for lower states, in the DFT code (65 atoms): 402 s on 16 vCPUs (Intel Xeon).", "RPBE points that settle a saddle, and its search for lower states, in the DFT code (65 atoms): 333 s on 16 vCPUs (AMD EPYC)."]}